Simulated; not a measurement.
{"material": "amorphous SiO₂/largely crystalline HfO₂ with an oxide layer of 50% Ba and 50% In, at 3.6×10¹⁴ cations/cm²", "family": "thinner and thicker dipole layers between amorphous silica and largely crystalline hafnia", "design": {"dopant": "Ba", "codopant": "In", "share": 50, "cations": 4}, "added_cations_1e14_per_cm2": {"Ba": 1.81, "In": 1.81}, "method": "Learned potentials made this structure. NEP89 quenched the two films, and PET-MAD relaxed them, and then, with every mass set to 25 u, melted the middle of the stack at 5000 K, held it at 3200 K for 4.5 ps, cooled it to 1400 K in 9 ps and then to 100 K, and relaxed it. r²SCAN at 500 eV (PAW, Γ point, dipole correction) then relaxed it for up to 12 steps, towards 0.12 eV/Å. Atoms tagged 0 stayed where the potentials put them, and those tagged 2 moved as one body. The undoped stacks' and crystalline oxides' values were calculated beforehand in the DFT code, with the same PAW files. A threshold shift is the vacuum step of a blank, which is the same stack with a layer of HfO₂, less this stack's. The blank's layer has as many cations as this one. What HSE06 adds to the blank is taken from a blank with eight. No cell was tested for whether bonds still join the silica to the hafnia.", "check_against_measurements": "At this dose the method failed its check. With La, Al and Y, mean shifts from the blank were 0.165 V off, where predicting no shift gives 0.166, though the three came out in the measured order. From the stack with no layer, which wasn't the check's zero, they were 0.05 V off. The measured values were interpolated or scaled from other doses, and the other elements and quantities are unchecked at this one. No measured shift was compared for Ba. No measured shift was compared for In.", "limits": "There is no silicon channel, gate metal or fixed charge, and the layer was put at the interface by hand. The potentials have no explicit long-range electrostatics. PET-MAD's energies favour large dipoles more than r²SCAN's do, so it probably exaggerates differences between layers. The slab's free faces can set its gap. The melt's height is fixed by an assumed volume for each oxide, which the added thickness mostly repeats.", "note": "This is one small glass. Its step scatters from glass to glass by 0.6 to 1.2 V, depending on the layer, so only the mean of many is a prediction. A state's shares are as the DFT code divides it among the atoms, and another division would give other shares.", "zero_of_the_shifts": "The blank only adds HfO₂ to HfO₂, which should shift nothing, yet its vacuum step lies 0.21 ± 0.05 V from that of the stack with no layer, for an unknown cause. So the zero of these shifts is unsure by about that much, and those from the blank were mostly more negative than the measured ones.", "threshold_shift_of_all_cells_V": {"mean": -0.468, "standard_error": 0.082, "cells": 128, "mean_from_the_stack_with_no_layer": -0.255}, "r2SCAN": {"vacuum_step_hafnia_less_silica_eV": -2.637, "slab_gap_eV": 2.813, "highest_filled_state_shares": {"O": 0.93, "Si": 0.04, "Hf": 0.0, "In": 0.0, "Ba": 0.03}, "lowest_empty_state_shares": {"O": 0.4, "Si": 0.0, "Hf": 0.59, "In": 0.0, "Ba": 0.0}, "threshold_shift_V": 1.367, "largest_force_left_eV_per_angstrom": 0.1, "dopants": {"Ba": {"effective_coordination_number": 3.92, "oxygen_bond_angstrom": 2.628, "share_of_its_oxygens_on_Si": 0.88, "share_of_its_oxygens_on_Hf": 0.25}, "In": {"effective_coordination_number": 5.19, "oxygen_bond_angstrom": 2.143, "share_of_its_oxygens_on_Si": 0.4, "share_of_its_oxygens_on_Hf": 0.7}}, "Si_O_Si_bridges": 41, "oxygens_on_one_Si": 14, "O_O_bonds": 0}, "structure_from_the_learned_potentials": {"cell_angstrom": [10.5, 10.5, 28.0], "elements": "O O Si Si O O O O O Si O O O Si Si Si O O Si O Si O O Si O Si O Si O O O O O O O Si Si O Si O Si Si Si O O O Si Si O Si O O O O Si O O Si O O O O O O Si O O O O O Si O Hf O O O O Hf Hf Hf O O O O O Hf O Hf O Hf O O O O Hf Hf O O Hf O O O Hf Hf Hf O O O O Hf O O Hf O O Hf Hf O O O O O O O O Hf O Hf O O O O Hf O O O Hf Hf O Hf O O Hf O In O O O O Ba O Ba In", "tags": "010111000101001111101011001110110110000000100001010000011011101101010011221212221111212121112222121211121222112221121122122111121112122122211212111111111", "positions_angstrom": [[4.548, 9.423, 6.325], [9.84, 3.406, 9.446], [1.286, 8.733, 8.935], [0.714, 2.585, 9.771], [4.627, 1.263, 13.906], [3.385, 0.497, 10.282], [8.358, 1.677, 8.496], [8.595, 7.397, 7.789], [8.01, 4.345, 7.601], [4.067, 6.352, 10.299], [7.079, 8.586, 5.836], [0.891, 1.503, 11.027], [4.397, 6.359, 8.712], [4.321, 5.8, 7.216], [0.21, 8.378, 15.913], [3.667, 10.48, 13.75], [8.854, 8.76, 10.014], [8.822, 7.896, 12.603], [1.761, 5.898, 15.651], [0.946, 1.65, 8.478], [9.316, 7.316, 9.268], [2.76, 8.645, 8.247], [5.925, 1.17, 9.709], [4.622, 3.968, 11.897], [8.089, 6.135, 5.61], [7.242, 4.876, 6.256], [6.616, 8.777, 11.646], [4.376, 1.647, 9.764], [5.668, 6.832, 13.236], [6.336, 0.711, 5.354], [4.387, 7.757, 11.017], [2.524, 6.03, 10.711], [6.229, 2.314, 7.393], [7.761, 7.65, 15.069], [3.088, 4.189, 12.446], [0.662, 1.818, 6.867], [0.393, 9.435, 6.26], [3.767, 2.085, 8.328], [6.037, 2.273, 5.796], [2.039, 2.406, 6.291], [8.977, 3.139, 8.065], [6.831, 1.205, 8.394], [2.01, 0.267, 11.081], [0.237, 0.528, 5.961], [6.647, 10.227, 7.773], [4.456, 2.57, 5.655], [3.451, 2.866, 6.91], [8.254, 8.952, 11.495], [1.895, 8.942, 5.818], [1.886, 4.686, 11.378], [9.952, 2.892, 6.782], [6.951, 3.549, 5.284], [3.434, 4.455, 7.192], [9.718, 8.455, 5.667], [8.378, 7.651, 6.202], [4.462, 2.735, 10.909], [1.862, 3.669, 10.072], [3.227, 8.516, 6.673], [8.528, 10.329, 12.344], [0.524, 4.538, 12.188], [2.393, 0.242, 12.675], [3.613, 6.975, 6.346], [4.449, 3.942, 15.518], [5.047, 5.225, 10.961], [6.135, 9.835, 6.275], [8.785, 6.116, 10.127], [0.512, 7.299, 9.111], [10.268, 9.487, 14.855], [0.296, 9.447, 7.873], [5.799, 5.492, 6.65], [5.299, 8.119, 12.314], [1.368, 9.465, 10.389], [1.47, 0.206, 21.186], [5.304, 8.96, 20.707], [1.312, 9.007, 16.959], [0.101, 0.21, 22.659], [3.955, 10.38, 18.363], [9.307, 1.955, 22.287], [1.469, 7.206, 21.185], [9.307, 8.954, 22.289], [7.519, 0.2, 15.244], [6.639, 7.138, 19.063], [6.418, 0.382, 19.027], [9.508, 8.221, 17.079], [5.35, 7.209, 22.665], [7.622, 7.21, 16.928], [8.161, 0.205, 22.715], [0.044, 5.31, 18.603], [2.582, 1.956, 20.903], [7.796, 3.77, 17.28], [8.861, 2.058, 17.032], [6.278, 2.037, 16.943], [0.102, 7.209, 22.66], [8.161, 3.706, 22.714], [4.054, 8.954, 22.29], [6.718, 7.206, 21.191], [0.719, 7.203, 19.14], [0.054, 5.462, 20.702], [2.472, 0.293, 17.044], [7.83, 1.956, 20.903], [4.489, 9.192, 13.235], [1.23, 3.613, 18.998], [5.748, 2.685, 14.832], [1.469, 3.706, 21.186], [5.227, 8.88, 18.654], [8.161, 7.205, 22.716], [5.35, 0.208, 22.664], [7.83, 5.457, 20.902], [9.207, 0.063, 18.493], [5.024, 2.05, 18.54], [7.832, 8.955, 20.903], [5.35, 3.708, 22.665], [4.053, 5.455, 22.291], [1.572, 5.57, 17.272], [9.263, 3.671, 18.816], [4.054, 1.955, 22.292], [8.44, 9.33, 14.116], [4.072, 7.284, 18.445], [0.055, 8.96, 20.703], [5.304, 5.461, 20.708], [7.423, 3.738, 15.288], [0.101, 3.707, 22.658], [2.909, 3.707, 22.714], [3.689, 1.899, 17.009], [6.485, 3.731, 18.935], [7.586, 0.422, 17.209], [3.157, 6.604, 15.349], [6.719, 0.205, 21.192], [1.094, 1.828, 16.882], [6.103, 5.797, 16.793], [8.875, 5.607, 17.353], [2.909, 0.206, 22.714], [5.099, 5.615, 18.606], [0.054, 1.961, 20.701], [2.583, 8.956, 20.899], [1.27, 0.218, 19.005], [9.306, 5.456, 22.288], [6.718, 3.706, 21.191], [5.303, 1.961, 20.708], [10.331, 1.952, 18.505], [6.637, 9.008, 17.224], [2.908, 7.206, 22.713], [0.084, 9.071, 18.663], [2.582, 5.456, 20.901], [4.967, 5.833, 14.85], [2.904, 10.298, 15.17], [5.718, 3.78, 13.064], [0.564, 6.952, 15.265], [3.998, 3.931, 18.536], [8.443, 5.416, 12.369], [1.593, 4.353, 15.16], [0.856, 2.428, 13.757], [2.52, 3.607, 17.017]]}, "structure_after_r2SCAN": {"cell_angstrom": [10.5, 10.5, 28.0], "elements": "O O Si Si O O O O O Si O O O Si Si Si O O Si O Si O O Si O Si O Si O O O O O O O Si Si O Si O Si Si Si O O O Si Si O Si O O O O Si O O Si O O O O O O Si O O O O O Si O Hf O O O O Hf Hf Hf O O O O O Hf O Hf O Hf O O O O Hf Hf O O Hf O O O Hf Hf Hf O O O O Hf O O Hf O O Hf Hf O O O O O O O O Hf O Hf O O O O Hf O O O Hf Hf O Hf O O Hf O In O O O O Ba O Ba In", "tags": "010111000101001111101011001110110110000000100001010000011011101101010011221212221111212121112222121211121222112221121122122111121112122122211212111111111", "positions_angstrom": [[4.548, 9.423, 6.325], [9.832, 3.412, 9.448], [1.286, 8.733, 8.935], [0.706, 2.596, 9.758], [4.68, 1.483, 13.785], [3.406, 0.564, 10.311], [8.358, 1.677, 8.496], [8.595, 7.397, 7.789], [8.01, 4.345, 7.601], [4.014, 6.436, 10.275], [7.079, 8.586, 5.836], [0.896, 1.529, 11.027], [4.397, 6.359, 8.712], [4.321, 5.8, 7.216], [0.344, 8.627, 15.721], [3.793, 10.638, 13.638], [8.946, 8.844, 9.909], [8.809, 8.054, 12.489], [1.889, 6.124, 15.444], [0.946, 1.65, 8.478], [9.329, 7.352, 9.245], [2.76, 8.645, 8.247], [5.934, 1.182, 9.715], [4.585, 4.063, 11.86], [8.089, 6.135, 5.61], [7.242, 4.876, 6.256], [6.625, 8.821, 11.292], [4.4, 1.694, 9.762], [5.812, 7.049, 13.099], [6.336, 0.711, 5.354], [4.293, 7.858, 10.978], [2.476, 6.085, 10.674], [6.229, 2.314, 7.393], [7.847, 7.875, 14.936], [3.038, 4.213, 12.386], [0.662, 1.818, 6.867], [0.393, 9.435, 6.26], [3.767, 2.085, 8.328], [6.037, 2.273, 5.796], [2.039, 2.406, 6.291], [8.977, 3.139, 8.065], [6.831, 1.205, 8.394], [2.022, 0.301, 11.073], [0.237, 0.528, 5.961], [6.647, 10.227, 7.773], [4.456, 2.57, 5.655], [3.451, 2.866, 6.91], [8.246, 9.056, 11.329], [1.895, 8.942, 5.818], [1.842, 4.735, 11.319], [9.952, 2.892, 6.782], [6.951, 3.549, 5.284], [3.434, 4.455, 7.192], [9.718, 8.455, 5.667], [8.378, 7.651, 6.202], [4.538, 2.825, 10.871], [1.85, 3.692, 10.041], [3.227, 8.516, 6.673], [8.458, 10.461, 12.157], [0.484, 4.603, 12.134], [2.43, 0.312, 12.671], [3.613, 6.975, 6.346], [4.544, 4.187, 15.492], [4.998, 5.349, 10.979], [6.135, 9.835, 6.275], [8.766, 6.189, 10.13], [0.512, 7.299, 9.111], [10.376, 9.713, 14.649], [0.296, 9.447, 7.873], [5.799, 5.492, 6.65], [5.359, 8.273, 12.129], [1.395, 9.487, 10.386], [1.65, 0.452, 21.006], [5.485, 9.207, 20.526], [1.439, 9.269, 16.765], [0.282, 0.456, 22.478], [4.15, 10.652, 18.257], [9.487, 2.202, 22.106], [1.649, 7.453, 21.004], [9.487, 9.201, 22.108], [7.67, 0.45, 15.082], [6.818, 7.385, 18.892], [6.616, 0.619, 18.871], [9.651, 8.477, 16.902], [5.53, 7.456, 22.485], [7.776, 7.443, 16.778], [8.342, 0.452, 22.534], [0.24, 5.559, 18.405], [2.762, 2.202, 20.722], [7.966, 4.029, 17.094], [9.038, 2.31, 16.842], [6.447, 2.255, 16.812], [0.282, 7.455, 22.479], [8.342, 3.953, 22.533], [4.234, 9.201, 22.11], [6.898, 7.453, 21.011], [0.892, 7.45, 18.957], [0.234, 5.708, 20.521], [2.665, 0.51, 16.914], [8.01, 2.203, 20.722], [4.692, 9.434, 13.06], [1.419, 3.861, 18.81], [5.787, 2.857, 14.783], [1.649, 3.953, 21.005], [5.401, 9.114, 18.479], [8.341, 7.452, 22.535], [5.53, 0.454, 22.483], [8.011, 5.704, 20.722], [9.394, 0.322, 18.32], [5.184, 2.259, 18.386], [8.012, 9.202, 20.722], [5.53, 3.954, 22.485], [4.234, 5.702, 22.111], [1.772, 5.837, 17.086], [9.457, 3.917, 18.62], [4.235, 2.201, 22.112], [8.524, 9.522, 13.943], [4.27, 7.51, 18.252], [0.235, 9.207, 20.522], [5.484, 5.707, 20.527], [7.503, 3.917, 15.116], [0.282, 3.954, 22.477], [3.089, 3.953, 22.533], [3.88, 2.112, 16.821], [6.678, 3.985, 18.771], [7.771, 0.664, 17.039], [3.279, 6.797, 15.057], [6.899, 0.452, 21.011], [1.287, 2.04, 16.702], [6.305, 5.982, 16.64], [9.062, 5.851, 17.164], [3.09, 0.452, 22.533], [5.274, 5.822, 18.429], [0.234, 2.207, 20.52], [2.763, 9.203, 20.718], [1.46, 0.444, 18.832], [9.486, 5.702, 22.107], [6.898, 3.953, 21.011], [5.483, 2.208, 20.527], [10.51, 2.199, 18.31], [6.809, 9.258, 17.065], [3.089, 7.452, 22.532], [0.25, 9.315, 18.478], [2.762, 5.703, 20.72], [5.108, 6.0, 14.662], [3.165, 10.386, 15.112], [5.67, 4.0, 13.059], [0.692, 7.194, 15.092], [4.176, 4.143, 18.38], [8.389, 5.54, 12.354], [1.661, 4.57, 15.013], [0.864, 2.559, 13.7], [2.714, 3.851, 16.804]]}, "run_times": ["melt and quench of 2 cells with the learned potential PET-MAD, 64 runs (153 atoms): 2,117 to 4,718 s each on 4 vCPUs (AMD EPYC, Intel Xeon).", "r²SCAN relaxation, 128 runs (153 atoms): 93 to 873 s each on 16 vCPUs (AMD EPYC, Intel Xeon).", "HSE06 single point, 4 runs (153 atoms): 339 to 853 s each on 16 vCPUs (AMD EPYC, Intel Xeon)."]}